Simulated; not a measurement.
{"formula": "CeMn3Cr4O12", "space_group": "Im-3", "property": "band gap", "method": {"name": "HSE06, without phonons or spin–orbit coupling", "program": "dft", "known_error": "In our tests on 44 magnetic insulators of 3d metals, HSE06 missed the measured gap, mostly an edge of absorption, by 0.7 eV on average, and was usually too wide."}, "notes": ["The least direct gap is taken within one spin.", "HSE06 can hold up moments and open a false gap in a compound that is really a metal, as many with one d electron or a mixed valence are.", "The remaining notes are on the crystal's structure and ground state.", "r²SCAN+U can choose the wrong magnetic order, or give one to a crystal that really has none."], "structure": {"cell": {"a": 7.411}, "sites": [["Ce", "2a", 0, 0, 0], ["Mn", "6b", 0, 0.5, 0.5], ["Cr", "8c", 0.25, 0.25, 0.25], ["O", "24g", 0, 0.1762, 0.3083]], "relaxed_in": "r²SCAN+U (U = 1 eV on Ce, 1.7 eV on Mn and 1 eV on Cr)", "starting_structure": "a calculated one from the Open Quantum Materials Database"}, "values": {"band_gap_eV": 2.3, "gap_type": "between opposite spins", "valence_top_at": "Γ", "conduction_bottom_at": "Γ", "least_direct_gap_eV": 2.98, "least_direct_gap_at": "Γ", "sizes_of_the_largest_moments_within_atomic_spheres_μB": {"Mn": 3.41, "Cr": 2.44, "Ce": 0.94}}, "ground_state": {"method": "r²SCAN+U", "program": "dft", "energy_above_hull_meV_per_atom": 13, "band_gap_eV": 0.53, "magnetic_order": "ferrimagnetic"}, "notes_on_the_results": {"notes": ["The valence top is in the minority spin, and the conduction bottom in the other."]}, "run_times": {"this_property": ["HSE06 single point (20 atoms, 32 k-points, spin-polarised): 1.8 min on 16 vCPUs (AMD EPYC)."]}}